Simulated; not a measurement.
{"formula": "HfO2", "space_group": "I4_1/amd", "property": "refractive index and optical absorption", "method": {"name": "r²SCAN by independent particles, moved to HSE06's gap, without excitons, local fields, phonons or spin–orbit coupling", "program": "dft", "known_error": "In our tests on 54 crystals with direct gaps over 1.2 eV, it missed the refractive index measured below the gap by 3% on average, while Abbe numbers were about a quarter too high, and absorption near the edge was often only half the measured."}, "notes": ["The onsets share the error of HSE06's gap. In our tests on 19 crystals other than halides to which it gave over 6 eV, HSE06 missed the measured gap, mostly an edge of absorption, by 0.65 eV on average, and was usually too narrow.", "Coordinates of k are in the reciprocal axes of the conventional cell.", "The remaining notes are on the crystal's structure and ground state.", "The gap in r²SCAN is typically 20 to 30% too narrow, by our tests."], "structure": {"origin_choice": 2, "cell": {"a": 3.993, "c": 10.546}, "sites": [["Hf", "4a", 0, 0.75, 0.125], ["O", "8e", 0, 0.25, 0.0771]], "relaxed_in": "r²SCAN", "starting_structure": "a calculated one from the Open Quantum Materials Database"}, "values": {"refractive_index_at_long_wavelengths": 1.92, "electronic_permittivity": 3.68, "refractive_index_at_589_nm": 1.95, "refractive_index_at_589_nm_by_polarisation": {"across c": 1.95, "along c": 1.94}, "birefringence_at_long_wavelengths": 0.004, "birefringence_at_589_nm": 0.006, "abbe_number": 48, "onset_of_direct_absorption_at_1_per_μm_eV": 6.39, "onset_above_band_gap_eV": 0.26, "onset_of_direct_absorption_at_10_per_μm_eV": 6.69, "direct_absorption_at_589_nm_per_μm": 0, "efficiency_of_an_ideal_solar_cell_0.5_μm_thick_by_direct_absorption_percent": 0.0}, "measured": ["Measured on HfO2 (phase not stated): electronic permittivity 4 (refractive index squared).", "Measured on HfO2 (phase not stated): electronic permittivity 4 (from refractive index squared).", "Measured on HfO2 (phase not stated): refractive index 1.95 (infrared).", "Measured on HfO2 (phase not stated): refractive index 2.122 (at 589 nm).", "Measured on HfO2 (phase not stated): refractive index 2.08 (at 480 nm)."], "ground_state": {"method": "r²SCAN", "program": "dft", "energy_above_hull_meV_per_atom": 33, "magnetic_order": "none"}, "notes_on_the_results": {"notes": ["Every transition is moved up by 1.12 eV, which makes the least direct gap 6.39 eV, as in HSE06. The band gap in HSE06 is 6.13 eV, and without phonons nothing is absorbed between the two.", "The transition across r²SCAN's least direct gap, at a point near k = (0, 0, 0.33), is allowed: its Kane energy 2|p|²/m is 3.65 eV, as a mean over polarisations (5.5 across c and 0.00 along c). That is summed over the 2 transitions within about 0.03 eV of the lowest.", "Some polarisation reaches 1 per μm at 6.39 eV, and at 7.34 eV all of them do, a spread of 0.95 eV. By axis, it is first reached at 6.39 eV across c and 7.34 eV along c.", "Up to 13 eV, the mean ε₂, smoothed by 0.1 eV, has peaks of 6.6 at 8.1 eV, 5.8 at 9.0 eV, 4.5 at 10.2 eV and 5.0 at 11.8 eV.", "The remaining notes are on the crystal's structure and ground state.", "The crystal lies 33 meV per atom above another structure of this formula, a measured one (COD 1528988) in space group P2_1/c."]}, "run_times": {"this_property": ["HSE06 single point with band energies (6 atoms, 75 k-points, bands at 8 k-points): 10 s on 16 vCPUs (AMD EPYC).", "r²SCAN single point with independent-particle optics (6 atoms, 200 k-points, 100-point k-mesh for the optics, 67 bands, k·p interpolation between the k-points): 29 s on 4 vCPUs (AMD EPYC).", "r²SCAN single point with independent-particle optics (6 atoms, 200 k-points, 1 k-point for the optics, 23 empty bands): 6 s on 4 vCPUs (AMD EPYC).", "Together these used 5.0 vCPU-minutes."]}}